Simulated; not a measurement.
{"formula": "BaGa2Ge2O8", "space_group": "P2_1/c", "property": "point defect", "of": {"defect": "Ge vacancy", "site": ["Ge", "4e", 0.0628, 0.0835, 0.7355]}, "method": {"name": "r²SCAN supercell at one k-point, searched from several starting structures in PBEsol, corrected for its size, and set against HSE06's band edges", "program": "VASP 6.6.1, with our DFT code for the band edges and the permittivity, and pydefect 0.10.1 for the correction", "known_error": "This sort of defect wasn't checked systematically, but donors' levels deeper than 0.1 eV were 0.4 eV from measured ones on average, and anion vacancies' 0.6 eV; formation energies were 0.5 eV off for Schottky and Frenkel pairs, nearly all in halides, and a like calculation of neutral oxygen vacancies was 0.8 eV off."}, "notes": ["Only the nearest neighbours are listed, so longer bonds may be left out.", "The remaining notes are on the crystal's structure and ground state.", "The gap in r²SCAN is typically 20 to 30% too narrow, by our tests."], "caution": "Some of these results are doubtful; see the notes after them.", "values": {"stable_charges": null, "transition_levels": null, "formation_energy_with_fermi_level_at_valence_band_top_eV": null, "formation_energy_with_fermi_level_in_mid_gap_eV": null}, "structure": {"cell": {"a": 8.794, "b": 9.954, "c": 9.372, "beta": 90.32}, "sites": [["Ba", "4e", 0.2499, 0.0879, 0.1087], ["Ga", "4e", 0.0712, 0.6919, 0.0615], ["Ga", "4e", 0.4328, 0.0798, 0.7288], ["Ge", "4e", 0.0628, 0.0835, 0.7355], ["Ge", "4e", 0.4386, 0.6961, 0.065], ["O", "4e", 0.006, 0.0771, 0.3027], ["O", "4e", 0.0587, 0.6336, 0.6257], ["O", "4e", 0.0629, 0.1916, 0.5898], ["O", "4e", 0.2447, 0.0879, 0.8137], ["O", "4e", 0.2609, 0.6433, 0.0065], ["O", "4e", 0.4297, 0.1906, 0.5746], ["O", "4e", 0.4411, 0.6363, 0.624], ["O", "4e", 0.4928, 0.0896, 0.2992]], "relaxed_in": "r²SCAN", "starting_structure": "a measured one from the Crystallography Open Database"}, "ground_state": {"method": "r²SCAN", "program": "our DFT code", "energy_above_hull_meV_per_atom": 0, "magnetic_order": "none"}, "notes_on_the_results": {"notes": ["Charges from +4 to −4 were calculated, in a supercell of 104 atoms whose images lie 12.8 Å apart. There, at one mean-value k-point, away from Γ, VASP relaxed 74 defect structures with PBEsol, and then, with r²SCAN, the best at each charge that the defect held. A relaxation stops, often at its first step in the second functional, once it is predicted to gain under 4 meV more in the first or 8 meV in the second, and that gain is counted. One that runs out of steps may have up to 50 meV left. The size correction (after Kumagai and Oba) uses a static permittivity of 7.1 to 7.3 by axis. Of two sites it is on the one that is lowest at a charge of −4, by 0.36 eV in PBEsol. Its other charges were started only there, and on another site its levels may differ.", "The band edges are HSE06's, by our DFT code, 5.3 eV apart. Aligned by the mean electrostatic potential, HSE06's valence-band top lies 0.83 eV below r²SCAN's, and its conduction-band bottom 0.38 eV above r²SCAN's, whose gap is 4.11 eV with the supercell's settings. Unless it is said below, a deep level stays put while those edges move, so its depth changes by that edge's shift.", "The defect's levels aren't settled, since at a charge of +4 a run didn't finish or didn't settle.", "The study goes on without counting those runs of the defect, so none of the numbers below is settled. That leaves no calculated state at a charge of +4, though one there may be stable. It may lie far lower, so any formation energy below may be far too high, and any charge beyond those that were calculated is a guess. As the Fermi level rises through the gap, the defect's charge goes from +3 to +2, then +1, then 0, then −1, then −2, then −3, then −4. (+3/+2) lies 0.87 eV above the valence-band top and 4.45 eV below the conduction-band bottom. (+2/+1) lies 1.90 eV above the valence-band top and 3.42 eV below the conduction-band bottom. (+1/0) lies 2.37 eV above the valence-band top and 2.95 eV below the conduction-band bottom. (0/−1) lies 2.52 eV above the valence-band top and 2.80 eV below the conduction-band bottom. (−1/−2) lies 3.23 eV above the valence-band top and 2.09 eV below the conduction-band bottom. (−2/−3) lies 4.12 eV above the valence-band top and 1.20 eV below the conduction-band bottom. (−3/−4) lies 4.45 eV above the valence-band top and 0.87 eV below the conduction-band bottom.", "At a charge of −4, one O atom nearby moves 1.3 Å away from the site, and then has 1 Ga at 1.83 Å, 1 Ge at 1.91 Å and 1 Ba at 2.62 Å, while 3 other O atoms move 0.6 to 0.9 Å away from the site. At a charge of −3, with one unpaired electron and 91% of the atoms' spin on two O, one O atom nearby moves 1.3 Å away from the site, and then has 1 Ga at 1.84 Å, 1 Ge at 1.91 Å and 1 Ba at 2.66 Å, while 3 other O atoms move 0.7 to 0.8 Å. At a charge of −2, its 4 nearest O (at first 1.75 Å away) move by up to 0.6 Å outwards and 0.4 Å inwards, and two O have formed a bond of 1.47 Å. At a charge of −1, with one unpaired electron and 46% of the atoms' spin on one O, one O atom nearby moves 1.0 Å, and then has 1 O at 1.43 Å, while 3 other O atoms move 0.6 to 0.8 Å. At a charge of 0, one O atom nearby moves 1.2 Å, and then has 2 O at 1.43 to 1.48 Å, while 2 other O atoms move 0.6 to 1.0 Å.", "Formation energy, not settled: 6.53 eV with the Fermi level in mid-gap (1.54 eV at the valence-band top and −0.29 eV at the conduction-band bottom), under the conditions of growth that favour the defect most, with a chemical potential, counted from the element at 0 K, of −3.51 eV for Ge, in equilibrium with O₂ gas at 1000 K and 1 bar, solid Ba₃Ga₁₀GeO₂₀ (structure by analogy) and solid BaGeO₃ from OQMD. Under the conditions that favour it least, it costs 3.51 eV more. Where the energy is below zero, the defect would form until it had moved the Fermi level.", "At a charge of 0 the defect can capture an electron from the conduction-band bottom, which frees 2.80 eV. Its luminescence isn't settled, since its levels aren't, so these numbers are only for information. The atoms then move, by 7.7 amu^½ Å in mass-weighted distance, and give 2.90 eV to phonons, which is more than that, so it gives off no light. Of that relaxation, 0.23 eV is the correction for the cell's size, mostly for the ions' polarisation beyond it. The motion and its forces are only those within the cell. By the forces that set off that motion, the phonons' mean energy is 26 meV, and so the Huang–Rhys factor is 109. The two states' parabolas cross 0.00 eV up, which is the classical barrier to capture without light. Any error in HSE06's gap passes into these energies.", "At a charge of +4, −1 and −2 at least one starting structure didn't settle, or rearranged the whole cell, and is left out. At a charge of −2 or above, the vacancy's holes can bond the anions around it in many ways. So further starting structures brought those anions together, or moved one towards the empty site. The most promising new structures, if any, were also relaxed in r²SCAN, and count where it finds them clearly lower. A still lower one isn't ruled out.", "The remaining notes are on the crystal's structure and ground state.", "An estimate puts this formula's other structure higher. It rests on a stored DFT result in our DFT code's r²SCAN+rVV10, shifted by a fit to the scale of our DFT code's r²SCAN. Only the shift depends on a structure that a learned potential relaxed."]}, "run_times": {"this_property": ["Our DFT code, r²SCAN single point (52 atoms, 16 k-points): 18 s on 16 vCPUs (AMD EPYC).", "Our DFT code, HSE06 single point with band energies (52 atoms, 8 k-points, bands at 1 k-point): 3.6 min on 32 vCPUs (AMD EPYC).", "Our DFT code, r²SCAN single point with band energies (52 atoms, 24 k-points, bands at 4 k-points): 23 s on 16 vCPUs (AMD EPYC).", "Our DFT code, r²SCAN DFPT Γ-point phonons, permittivity and Born charges with their ground state (52 atoms, 16 k-points, further k-points of its own for the field's response): 4.8 min on 16 vCPUs (AMD EPYC).", "pydefect, finite-size charge corrections, 66 runs: 2 to 4 s each on 4 vCPUs, summing to 3.1 min.", "Its runs, timed or not, include those on the perfect crystal, and any on an element, but not those behind its hull of competing phases."]}}